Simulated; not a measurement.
{"formula": "LaTi2Ir2", "space_group": "I4/mmm", "property": "surface energy and work function", "of": {"face": "(1 0 1)", "terminations": ["La, with Ti at 1.00 Å beneath it as cut", "Ti, with Ir at 0.50 Å beneath it as cut"]}, "method": {"name": "r²SCAN on a slab", "program": "dft", "known_error": "In our r²SCAN tests, work functions were 0.2 eV too low on average and up to 0.7 (37 faces of 16 crystals), and five elements' mean surface energies within 21% of measurement; compounds' are untested."}, "notes": ["The surface stress is rough: in our test on one face of a metal, it went from 0.8 to 1.9 N/m with the mesh and the thickness.", "The cut breaks 16.0 La–Ir (3.33 Å), 16.0 La–Ti (3.46 Å), 8.0 Ti–Ir (2.55 Å) and 8.0 Ti–Ti (3.04 Å) bonds per nm², for the two new faces together.", "The slab's two sides differ, so its energy and stress are their means, and any pair of numbers is in the order of the terminations.", "The slab is bare and stoichiometric. A learned potential (PET-OMat) chose its cut and starting positions, from which r²SCAN relaxed it, with its middle held. A reconstruction may have been missed, and no other thickness was tried.", "The values leave out spin–orbit coupling."], "values": {"mean_surface_energy_J_per_m2": 1.8, "work_function_eV": [2.55, 3.45], "mean_tensile_surface_stress_averaged_over_directions_N_per_m": 1.9, "outer_atoms_move_out_from_slab_middle_A": [{"La": -0.28}, {"Ti": -0.11}]}, "structure": {"cell": {"a": 4.302, "c": 10.825}, "sites": [["La", "2a", 0, 0, 0], ["Ti", "4d", 0, 0.5, 0.25], ["Ir", "4e", 0, 0, 0.376]], "relaxed_in": "r²SCAN", "starting_structure": "a calculated one from the Open Quantum Materials Database", "slab": {"atoms": 20, "thickness_A": 16.0, "surface_cell": {"a": 4.3, "b": 6.21, "gamma": 110.3}}}, "ground_state": {"method": "r²SCAN", "program": "dft", "energy_above_hull_meV_per_atom": 0, "magnetic_order": "none"}, "notes_on_the_results": {"notes": ["Another cut of this face gives 1.78 J/m²."]}, "run_times": {"this_property": ["The learned potential PET-OMat, first guess at the structure, which DFT may not use (5 atoms): 10 s on 4 vCPUs (Intel Xeon).", "The learned potential PET-OMat, screening and relaxations of candidate slabs, 3 runs (at most 112 atoms): from 26 s (1 face) to 2.6 min (13 faces) on 16 vCPUs, summing to 3.6 min.", "r²SCAN relaxation in a fixed cell (15 atoms, 81 k-points, cell with vacuum, 4 steps): 63 s on 4 vCPUs (Intel Xeon 6975P-C).", "r²SCAN relaxation in a fixed cell (30 atoms, 45 k-points, cell with vacuum, 5 steps): 5 s on one H100 GPU.", "r²SCAN relaxation in a fixed cell, 3 runs (cell with vacuum): from 51 s (30 atoms, 45 k-points, 5 steps) to 3.0 min (40 atoms, 36 k-points, 6 steps) on 16 vCPUs, summing to 5.7 min.", "r²SCAN single point, 6 runs: from 49 s (5 atoms, 2,028 k-points) to 4.0 min (30 atoms, 91 k-points, cell with vacuum) on 4 vCPUs, summing to 11 min.", "r²SCAN single point, 4 runs: from 24 s (10 atoms, 1,105 k-points) to 6.3 min (40 atoms, 65 k-points, cell with vacuum) on 16 vCPUs (Intel Xeon), summing to 10 min.", "Together these used 6.0 vCPU-hours and 5 s of an H100.", "These runs were for 5 cuts of its faces together."]}}